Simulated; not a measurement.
{"formula": "GeSe", "space_group": "R3m", "property": "piezoelectric response", "method": {"name": "r²SCAN, from the Berry phases and stresses of strained cells, the Born charges and the vibrations at Γ, at 0 K", "program": "dft", "known_error": "In our tests of r²SCAN on three crystals like wurtzite, d₃₃ was 2 to 20% from the measured one, and a soft crystal's coefficients, or those whose electrons' and atoms' parts largely cancel, can be much further off."}, "notes": ["The coefficients are the independent ones of one domain, in Voigt's notation, with x along a and y in the plane of a and b. e is for a held strain, and d for a free crystal. Both change sign in the inverted crystal."], "caution": "Some of these results are doubtful; see the notes after them.", "values": {"largest_longitudinal_e_C_per_m2": 1.85, "largest_longitudinal_d_pC_per_N": 122, "largest_shear_d_pC_per_N": 143, "size_of_hydrostatic_d_pC_per_N": 72.5, "largest_longitudinal_g_mV_m_per_N": 290, "largest_thickness_coupling_k2_percent": 38.9, "largest_shear_thickness_coupling_k2_percent": 39.7, "largest_clamped_film_e31f_C_per_m2": 2.92, "largest_harvesting_figure_GPa": 18.5, "e_C_per_m2": {"e15": 1.32, "e22": -1.08, "e31": -0.25, "e33": 1.72}, "d_pC_per_N": {"d15": 105, "d22": -44.5, "d31": -24.6, "d33": 122}, "elastic_constants_GPa": {"C11": 96.1, "C12": 28.0, "C13": 23.0, "C33": 23.4, "C44": 28.1, "C14": -18.5}}, "structure": {"cell": {"a": 3.914, "c": 10.776}, "sites": [["Ge", "3a", 0, 0, 0], ["Se", "3a", 0, 0, 0.4569]], "relaxed_in": "r²SCAN", "starting_structure": "a calculated one from the Alexandria database"}, "ground_state": {"method": "r²SCAN", "program": "dft", "energy_above_hull_meV_per_atom": 68, "magnetic_order": "none"}, "notes_on_the_results": {"notes": ["The longitudinal e is largest in size along (x, y, z) = (0.00, −0.77, 0.63), at +1.85 C/m². Of that, −0.18 comes from the electrons with the atoms held, and +2.03 from the atoms' shifts, to which the vibration at 126 cm⁻¹ (52% Ge and 48% Se, by kinetic energy) gives +1.56.", "A plate's most nearly longitudinal thickness vibration has a coupling k² of up to 38.9%, with the plate's normal along c. Along it, the static permittivity with the cell held is 22.4, and the stiffness against stretching is 23 GPa. A shear thickness vibration's k² is up to 39.7%, with the normal along (x, y, z) = (0.00, 0.67, 0.75). Its motion is along (x, y, z) = (0.00, −0.48, 0.88), with an e of 1.33 C/m² in size and a stiffness at zero field of 9.0 GPa. The static permittivity along that normal is 33.6.", "In a film that its substrate holds in the plane, the transverse coefficient e₃₁,f, which is the charge on its faces for a stretch in the plane, is up to 2.92 C/m² in size, with the film's normal along (x, y, z) = (0.00, −0.98, 0.21). With that normal, e₃₁,f is −2.92 C/m² for a stretch along (x, y, z) = (1.00, 0.00, 0.00), against −0.34 for one across that. Of the −2.92, −1.01 comes from the electrons with the atoms held, and −1.91 from the atoms' shifts, which follow the vibration at 126 cm⁻¹ (52% Ge and 48% Se, by kinetic energy). The harvesting figure e₃₁,f²/ε is up to 18.5 GPa, with the normal along (x, y, z) = (0.00, −0.74, 0.68), where e₃₁,f is 2.75 C/m² in size and the film's relative permittivity is 46.1.", "In size, the largest longitudinal d is 122 pC/N, along c. The largest voltage coefficient g of a plate with electrodes on its faces, which is d over the free crystal's permittivity, both along its normal, is 290 mV m/N, along c. The largest shear coefficient of any cut is 143 pC/N in size, with the field along (x, y, z) = (0.00, 0.84, 0.54), and the shear in a plane that contains the field. The hydrostatic coefficient, which is the polarisation that an equal pressure on all sides gives, is 72.5 pC/N in size. For a field along the polar axis, in whichever sense gives the larger result, the least of the three principal strain coefficients is −24.6 pC/N.", "A run warned that its k-mesh is coarse for the Berry phase, since the states at two neighbouring points overlap by only 0.75. So e and the figures that follow from it may be off, by an amount that we haven't tested.", "The remaining notes are on the crystal's structure and ground state.", "Another structure of this formula, one from Alexandria in space group R-3m, lies 64 meV per atom below the crystal.", "Another structure of this formula, a measured one (COD 1528768) in space group Pnma, lies 31 meV per atom below the crystal.", "In r²SCAN, a gap as narrow as this crystal's is often half the real one, or less."]}, "run_times": {"this_property": ["r²SCAN DFPT Γ-point phonons, permittivity and Born charges with their ground state (2 atoms, 800 k-points, further k-points of its own for the field's response): 83 s on 4 vCPUs (Intel Xeon).", "r²SCAN single point with Berry-phase polarisation, 5 runs (2 atoms, 12×12×12 k-mesh): 16 to 30 s each on 4 vCPUs (Intel Xeon), summing to 2.1 min.", "Together these used 14 vCPU-minutes."]}}